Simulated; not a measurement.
{"formula": "Ba4RuIr2O10", "space_group": "Cmc2_1", "property": "Mössbauer parameters", "of": {"nucleus": "193Ir"}, "method": {"name": "r²SCAN", "program": "dft", "known_error": "These runs use the DFT code's usual PAW data, as the ground state did."}, "notes": ["The hyperfine field rests on the calculated magnetic order, leaves out its orbital and dipolar parts, which can be as large, and isn't given as a value. It has hardly been tested at this nucleus, and may be several times off.", "Spin–orbit coupling is left out, which can move the gradients at and beside Ir. In our tests it moved some heavy elements' by next to nothing, and Bi's in Bi₂Se₃ by over half.", "The gradients are those of the magnetic state, whose order, uneven filling of the orbitals or slight distortion can give a site a gradient or an asymmetry that the structure's symmetry forbids.", "The remaining notes are on the crystal's structure and ground state.", "The ground state's band edges weren't searched for again with spin–orbit coupling, so its gap with that may be too wide. The ground state's two gaps alone don't show whether spin–orbit coupling has inverted the bands.", "With spin–orbit coupling a gap in r²SCAN is usually too narrow, unless the bands are inverted, so it needn't be nearer the real one than the gap without.", "The magnetic orders were compared without spin–orbit coupling, which is strong on Ru, and can change which is lowest.", "r²SCAN can choose the wrong magnetic order, or give one to a crystal that really has none."], "caution": "The crystal's structure or ground state is in some doubt; see the notes after the results.", "values": {"sites": {"Ir1": {"isomer_shift_mm_per_s": -1.14, "quadrupole_splitting_mm_per_s": 3.91, "Vzz_1e21_V_per_m2": 25.2, "asymmetry": 0.17, "Vzz_axis": "at 60° to its shortest bond (to O)", "contact_hyperfine_field_T": null}, "Ir2": {"isomer_shift_mm_per_s": -1.1, "quadrupole_splitting_mm_per_s": 4.11, "Vzz_1e21_V_per_m2": 26.6, "asymmetry": 0.14, "Vzz_axis": "at 51° to its shortest bond (to O)", "contact_hyperfine_field_T": null}}, "mean_isomer_shift_mm_per_s": -1.12}, "structure": {"cell": {"a": 5.793, "b": 13.279, "c": 13.17}, "sites": [["Ba", "4a", 0, 0.0104, 0], ["Ba", "4a", 0, 0.2121, 0.2458], ["Ba", "4a", 0, 0.2849, 0.524], ["Ba", "4a", 0, 0.4918, 0.771], ["Ru", "4a", 0, 0.3749, 0.0347], ["Ir", "4a", 0, 0.1274, 0.736], ["Ir", "4a", 0, 0.2505, 0.8848], ["O", "4a", 0, 0.021, 0.229], ["O", "4a", 0, 0.2145, 0.0353], ["O", "4a", 0, 0.2879, 0.7337], ["O", "4a", 0, 0.4823, 0.5336], ["O", "8b", 0.2321, 0.1388, 0.8517], ["O", "8b", 0.2295, 0.3616, 0.9196], ["O", "8b", 0.2485, 0.1318, 0.6312]], "relaxed_in": "r²SCAN", "starting_structure": "a guess, made by putting other elements into another crystal's structure, and relaxing or resizing it with learned potentials"}, "ground_state": {"method": "r²SCAN", "program": "dft", "energy_above_hull_meV_per_atom": 0, "magnetic_order": "ferromagnetic", "kind_of_order_is_decided_in_this_method": false}, "notes_on_the_results": {"notes": ["The parameters are for atoms at rest. Velocities are for the γ ray of 73 keV. The splitting has the sign of eQVzz, for the ground level's tabulated quadrupole moment Q of +751 mb (Stone, IAEA, INDC(NDS)-0833, 2021). A site's number counts its element's sites in the structure's order.", "At Ir1 the calculation gives a contact hyperfine field of +5.6 T, counted as positive along the crystal's net spin moment.", "At Ir2 the calculation gives a contact hyperfine field of +3.0 T, counted as positive along the crystal's net spin moment.", "By Löwdin's projections in the DFT code, Ir1's d orbitals hold 7.09 electrons, and dxy + dx²−y² − (dxz + dyz)/2 − dz² is +0.35, with z along the axis of Vzz; Ir2's d orbitals hold 7.18 electrons, and dxy + dx²−y² − (dxz + dyz)/2 − dz² is +0.44, with z along the axis of Vzz. These counts move charge from anions to cations, so they compare only between sites with like neighbours, and to about 0.03 electron. A positive imbalance makes Vzz more positive, but uneven p orbitals, which aren't counted, often outweigh it.", "The isomer shift is against Ir metal, from the density at the nucleus by a straight line that is fitted to the measured shifts of 7 sites. So few sites make the known error itself unsure, and five of them are complex ions, which we calculated in salts of our own choice.", "The remaining notes are on the crystal's structure and ground state.", "The magnetic order is undecided, since the lowest states are too close to rank with confidence.", "Without a U, the gap in r²SCAN of a compound with moments on an open d shell can be several times too narrow."]}, "run_times": {"this_property": ["r²SCAN single point with electric field gradients (34 atoms, 80 k-points, spin-polarised): 3.9 min on 4 vCPUs (Intel Xeon).", "r²SCAN single point (34 atoms, 80 k-points, spin-polarised): 93 s on 16 vCPUs (AMD EPYC).", "Together these used 40 vCPU-minutes."]}}